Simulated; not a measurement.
{"formula": "LaFeNi2", "space_group": "R-3m", "property": "optical response and colour of a metal", "method": {"name": "r²SCAN", "program": "dft", "known_error": "In our tests on 21 metals, its reflectance near 633 nm missed the measured one by 4 percentage points in the median, but by 19 to 28 in copper, TiN and AuAl₂, and in an earlier test by 38 in VN."}, "notes": ["The spectrum is that of independent particles, without local fields or spin–orbit coupling. The free electrons' damping isn't calculated, but taken as 0.1 eV. The transitions between bands are smeared by 0.1 eV, and their lifetimes, which would smooth peaks and dips, are left out.", "A reflectance is a flat surface's at normal incidence, and the colour is that of its mirror reflection in daylight. They and ε are means over polarisations. The film is free-standing and has that mean ε, and the sunlight is AM1.5G. The sphere is far smaller than the wavelength, and a value for a range is a mean over photon energy. The dip is the lowest clear local minimum from 390 to 750 nm, and its place is only rough.", "These are the figures of the magnetic order that is given, and can change much with that order. The plasma energy and colour can be far off if the moments are false. r²SCAN misplaces the f levels of La, so the transitions from or to them are unreliable.", "The lowest plasmon is taken as the first energy at which ε₁ rises through zero with an ε₂ under 2, or under 5 if that zero is sharp. The strongest peak of energy loss can lie far higher. Over 8 eV ε₁ often grazes zero, so the plasmon can be many eV wide, and another zero could have counted. Its energy hasn't been tested against measurement.", "The remaining notes are on the crystal's structure and ground state.", "r²SCAN puts the magnetic metals Cr, Fe and Co too low in energy beside many of their compounds, so one that has been made can seem unstable, most of all where that element is among its competing phases.", "r²SCAN can give a metal moments that are too large, or that the real one lacks, and can choose the wrong order."], "values": {"unscreened_plasma_energy_of_free_electrons_eV": 2.33, "least_unscreened_plasma_energy_over_polarisations_eV": 1.42, "polarisation_of_plasmon_and_onset": "across c", "lowest_plasmon_eV": 8.71, "interband_onset_eV": null, "reflectance_percent": {"450 nm": 54, "550 nm": 58, "633 nm": 54, "650 nm": 55}, "permittivity_at_633_nm": {"ε1": 2.3, "ε2": 22}, "dip_in_reflectance": {"wavelength_nm": 620, "reflectance_percent": 54}, "interband_ε2": {"0.5 eV": 62, "0.75 eV": 60, "1 eV": 45, "1.25 eV": 25, "1.5 eV": 22, "2 eV": 22, "3 eV": 14, "5 eV": 5.8}, "colour_CIELAB": {"L*": 80, "a*": -4, "b*": 3, "C*": 4}, "sunlight_absorbed_by_an_opaque_piece_percent": 41, "daylight_through_a_10_nm_film_percent": 20, "width_of_hyperbolic_range_eV": 0.0, "absorption_of_a_small_sphere_in_water_um2_per_um3": {"400 to 700 nm": 14, "700 to 1350 nm": 4.8}, "mean_interband_ε2_from_800_to_2500_nm": 41}, "structure": {"cell": {"a": 4.101, "c": 14.698}, "sites": [["La", "3a", 0, 0, 0], ["Fe", "3b", 0, 0, 0.5], ["Ni", "6c", 0, 0, 0.1939]], "relaxed_in": "r²SCAN", "starting_structure": "a calculated one from the Alexandria database"}, "ground_state": {"method": "r²SCAN", "program": "dft", "energy_above_hull_meV_per_atom": 35, "magnetic_order": "antiferromagnetic"}, "notes_on_the_results": {"notes": ["The free electrons' plasma energy is 2.33 eV (2.7 across c and 1.4 along c). The plasmon is given for light polarised across c, where the crystal conducts best. That polarisation's ε₁ first rises through zero at 0.58 eV, but with an ε₂ of 73 that is too damped to count as a plasmon. The lowest zero that is sharp, or has little loss, is the plasmon at 8.71 eV.", "For light polarised across c, the ε₂ of the transitions between bands is already over 1 at 0.3 eV, the lowest energy that is looked at, so no onset is given. A clear window, in which it stays under 1 just above the plasmon, is looked for only where the plasmon lies under 5 eV.", "At 633 nm, by axis, ε is −1.5 + 21i across c and 10 + 24i along c. Depending on the polarisation, it reflects 56% across c and 52% along c, a contrast of 4 points.", "The absorption of a small sphere of it in water has no strong, clear peak between 0.5 and 5 eV, but rises to 94 μm² per μm³ by 5 eV. The sphere's plasmon needs ε₁ near −3.5 and a small ε₂.", "From 0.73 eV to 3.62 eV, ε₁ is negative for one polarisation and positive for another, and that is the widest of several such stretches. But to count as hyperbolic it has to be larger in size than ε₂ in both, and no such range is 0.05 eV wide. Within that stretch it comes nearest at 1.23 eV, where ε is −15 + 30i across c and 9.5 + 19i along c."]}, "run_times": {"this_property": ["r²SCAN single point with independent-particle optics (8 atoms, 722 k-points, 361-point k-mesh for the optics, 161 bands, k·p interpolation between the k-points, spin-polarised): 93 s on 16 vCPUs (AMD EPYC)."]}}